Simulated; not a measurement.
{"formula": "Fe2Ga", "space_group": "P-62m", "property": "magnetic ground state among collinear orders", "method": {"name": "r²SCAN", "program": "dft", "known_error": "On metals of V to Ni other than oxides and halides in our tests, it told rightly whether a magnet has a net moment or is an antiferromagnet in 82 of 96, made strong magnets' net moments 14% too large on average, and gave moments to 13 of 22 that have no magnetic order. Its competing phases and elements may have used any of our builds. Put on one zero, their energies agreed within 0.13 meV per atom in nine of ten, but about one magnetic run in fifty ended in another state."}, "notes": ["The moments are spins alone, and a site's is that within a sphere whose radius is about 0.4 of its atom's shortest bond.", "A label such as Fe1 counts that element's sites, in the structure's order.", "Moments that are too large can reverse the polarisation's sign, as they do in iron.", "r²SCAN puts the magnetic metals Cr, Fe and Co too low in energy beside many of their compounds, so one that has been made can seem unstable, most of all where that element is among its competing phases.", "In our tests r²SCAN made most magnetic metals' net moments too large, a few by over half. A weak moment can be several times too large, and even a large one may not be real."], "caution": "Some of these results are doubtful; see the notes after them.", "structure": {"cell": {"a": 7.151, "c": 2.553}, "sites": [["Fe", "3f", 0.358, 0, 0], ["Fe", "3g", 0.6933, 0, 0.5], ["Ga", "1a", 0, 0, 0], ["Ga", "2d", "1/3", "2/3", 0.5]], "relaxed_in": "r²SCAN", "starting_structure": "a calculated one from the Alexandria database"}, "values": {"magnetic_order": "ferromagnetic", "kind_of_order_is_decided_in_this_method": true, "net_moment_μB_per_formula_unit": 5.21, "magnetisation_T": 1.61, "site_moments_μB": {"Fe1": 2.77, "Fe2": 2.74, "Ga1": -0.09, "Ga2": -0.06}, "spin_polarisation_at_fermi_level_percent": -20, "list_of_orders": [{"order": "parallel spins", "energy_meV_per_magnetic_atom": 0}, {"order": "spins opposed in none of the Fe1–Fe1 pairs at 2.55 Å, 2/9 of the Fe1–Fe2 pairs at 2.72 Å and none of the Fe2–Fe2 pairs at 3.80 Å", "energy_meV_per_magnetic_atom": 78}, {"order": "spins opposed in none of the Fe1–Fe1 pairs at 2.55 Å, 2/9 of the Fe1–Fe2 pairs at 2.72 Å and 2/3 of the Fe2–Fe2 pairs at 3.80 Å", "energy_meV_per_magnetic_atom": 89}, {"order": "spins opposed in all of the Fe1–Fe1 pairs at 2.55 Å, half of the Fe1–Fe2 pairs at 2.72 Å and none of the Fe2–Fe2 pairs at 3.80 Å", "energy_meV_per_magnetic_atom": 333}]}, "ground_state": {"method": "r²SCAN", "program": "dft", "energy_above_hull_meV_per_atom": 69}, "notes_on_the_results": {"notes": ["By their coarse meshes of k-points, the list's energies can be several meV off.", "The polarisation is averaged over about 0.1 eV, and is negative since it favours the minority spin.", "In a separate calculation of its elastic constants at 0 K, a strain lowered the structure's energy, so it came out mechanically unstable. These values are for it undistorted.", "Another structure of this formula, one from Alexandria in space group Pnma, lies 43 meV per atom below the crystal.", "This is the lowest state found from 11 collinear starts. The list's distances and energies, per Fe, are from rougher runs with fewer k-points, on the structure relaxed from parallel spins. With the two compared states relaxed and with the full k-points, the best other state lies 74 meV per Fe higher. The list leaves out further states, from +124 up."]}}